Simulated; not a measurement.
{"formula": "C8H6O4S2W", "space_group": "P-1", "property": "spin–orbit splittings at the band edges", "method": {"name": "r²SCAN with spin–orbit coupling", "program": "dft", "known_error": "In our tests on 11 semiconductors with no atom heavier than tellurium, r²SCAN's split-off energies were typically 5% under the measured ones (in Carrier and Wei, arXiv:cond-mat/0403409), while its gaps are usually too narrow, and its spin splittings have had only one test against measurement (Sakano et al., arXiv:1205.3005)."}, "notes": ["The bands, and so the gap, were made self-consistent with spin–orbit coupling, with no atom moved.", "The crystal has an inversion, which with time reversal keeps every level twofold, so no band's spins are split."], "caution": "The crystal's structure or ground state is in some doubt; see the notes after the results.", "structure": {"cell": {"a": 6.827, "b": 7.483, "c": 12.104, "alpha": 95.04, "beta": 97.68, "gamma": 115.45}, "sites": [["W", "2i", -0.0014, 0.194, 0.2153], ["H", "2i", 0.1041, 0.3011, 0.6788], ["H", "2i", 0.1705, 0.6264, 0.3753], ["H", "2i", 0.2476, 0.171, 0.63], ["H", "2i", 0.3164, 0.8913, 0.4017], ["H", "2i", 0.3542, 0.4316, 0.6315], ["H", "2i", 0.414, 0.7467, 0.4793], ["C", "2i", 0.0782, 0.2559, 0.4983], ["C", "2i", 0.1066, 0.6377, 0.8756], ["C", "2i", 0.1311, 0.7638, 0.5286], ["C", "2i", 0.1247, 0.0049, 0.1684], ["C", "2i", 0.2017, 0.2916, 0.6164], ["C", "2i", 0.2566, 0.0163, 0.9001], ["C", "2i", 0.2658, 0.7565, 0.4415], ["C", "2i", 0.2775, 0.3803, 0.1668], ["O", "2i", 0.1587, 0.5362, 0.9245], ["O", "2i", 0.1918, 0.8937, 0.1433], ["O", "2i", 0.3984, 0.1399, 0.9653], ["O", "2i", 0.4366, 0.4936, 0.1434], ["S", "2i", 0.2226, 0.2438, 0.3936], ["S", "2i", 0.2558, 0.8022, 0.6688]], "relaxed_in": "r²SCAN+rVV10", "starting_structure": "a measured one from the Crystallography Open Database"}, "values": {"r²SCAN_gap_without_the_coupling_eV": 1.98, "r²SCAN_gap_with_the_coupling_eV": 1.98, "valence_top_at": "Γ", "conduction_bottom_at": "Γ", "valence_spin_splitting_meV": 0, "valence_spin_splitting_coefficient_α_eV_Å": 0, "conduction_spin_splitting_meV": 0, "conduction_spin_splitting_coefficient_α_eV_Å": 0}, "ground_state": {"method": "r²SCAN+rVV10", "program": "dft", "energy_above_hull_meV_per_atom": 344, "magnetic_order": "none"}, "notes_on_the_results": {"notes": ["Without the coupling, neither edge is a threefold level that lies clear of the other bands, so no split-off energy is given.", "The remaining notes are on the crystal's structure and ground state.", "In our tests on crystals of molecules, so narrow a gap in r²SCAN+rVV10 was typically 25 to 40% narrower than HSE06's."]}, "run_times": {"this_property": ["r²SCAN single point, 2 runs (42 atoms): 13 s (18 k-points) and 39 s (80 k-points) on 16 vCPUs (Intel Xeon).", "r²SCAN single point with band energies, 2 runs (42 atoms, 18 k-points): 14 s (bands at 7 k-points) and 33 s (bands at 88 k-points) on 16 vCPUs (Intel Xeon).", "r²SCAN+SOC single point with band energies (42 atoms, 18 k-points, with a search for the band edges over many further k-points): 39 s on 16 vCPUs (Intel Xeon).", "Together these used 37 vCPU-minutes."]}}